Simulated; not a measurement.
{"material": "amorphous SiO₂/largely crystalline HfO₂ with an oxide layer of 50% Li and 50% Ti", "family": "dipole layers between amorphous silica and largely crystalline hafnia", "design": {"dopant": "Li", "codopant": "Ti", "share": 50}, "added_cations_1e14_per_cm2": {"Li": 3.63, "Ti": 3.63}, "method": "Learned potentials made this structure. NEP89 quenched the two films, and PET-MAD relaxed them, and then, with every mass set to 25 u, melted the middle of the stack at 5000 K, held it at 3200 K for 4.5 ps, cooled it to 1400 K in 9 ps and then to 100 K, and relaxed it. r²SCAN at 500 eV (PAW, Γ point, dipole correction) then relaxed it for up to 12 steps, towards 0.12 eV/Å. Atoms tagged 0 stayed where the potentials put them, and those tagged 2 moved as one body. The undoped stacks' and crystalline oxides' values were calculated beforehand in the DFT code, with the same PAW files. A threshold shift is the vacuum step of a blank, which is the same stack with a layer of HfO₂, less this stack's.", "check_against_measurements": "This method missed its check: for six elements, differences between mean shifts were 0.32 V off, where 0.25 was allowed and predicting no change gives 0.44. That supports a large change's direction, and not its size. The other quantities are unchecked. No measured shift was compared for Li. Measured with Ti alone, in other stacks: about +0.25 V for 1 nm of its oxide (Maeng et al., Applied Physics Letters 96, 082905, 2010).", "limits": "There is no silicon channel, gate metal or fixed charge, and the layer was put at the interface by hand. The potentials have no explicit long-range electrostatics. PET-MAD's energies favour large dipoles more than r²SCAN's do, so it probably exaggerates differences between layers. The slab's free faces can set its gap. The melt's height is fixed by an assumed volume for each oxide, which the added thickness mostly repeats.", "note": "This is one small glass. Its step scatters from glass to glass by 0.6 to 1.2 V, depending on the layer, so only the mean of many is a prediction. A state's shares are as the DFT code divides it among the atoms, and another division would give other shares.", "zero_of_the_shifts": "The blank only adds HfO₂ to HfO₂, which should shift nothing, yet its vacuum step lies 0.26 ± 0.05 V from that of the stack with no layer, for an unknown cause. So the zero of these shifts is unsure by about that much, and those from the blank were mostly more negative than the measured ones.", "threshold_shift_of_all_cells_V": {"mean": -0.652, "standard_error": 0.075, "cells": 128, "mean_from_the_stack_with_no_layer": -0.387}, "r2SCAN": {"vacuum_step_hafnia_less_silica_eV": -0.474, "slab_gap_eV": 3.309, "highest_filled_state_shares": {"O": 0.95, "Si": 0.0, "Hf": 0.05, "Li": 0.0, "Ti": 0.0}, "lowest_empty_state_shares": {"O": 0.19, "Si": 0.0, "Hf": 0.03, "Li": 0.0, "Ti": 0.78}, "threshold_shift_V": -0.792, "largest_force_left_eV_per_angstrom": 0.11, "dopants": {"Li": {"effective_coordination_number": 3.43, "oxygen_bond_angstrom": 1.995, "share_of_its_oxygens_on_Si": 0.18, "share_of_its_oxygens_on_Hf": 1.0}, "Ti": {"effective_coordination_number": 4.17, "oxygen_bond_angstrom": 1.85, "share_of_its_oxygens_on_Si": 0.25, "share_of_its_oxygens_on_Hf": 0.62}}, "Si_O_Si_bridges": 45, "oxygens_on_one_Si": 6, "O_O_bonds": 0}, "structure_from_the_learned_potentials": {"cell_angstrom": [10.5, 10.5, 28.0], "elements": "O O Si O O O O O O Si Si O Si Si Si O O O Si O O O Si O O O Si Si O O Si O O O Si O Si O O Si O O O O O Si O Si O Si Si O O Si Si Si O O O O O Si O O O O Si Si O O O O Hf O O Hf Hf O O Hf O O O Hf O O O O O O O O O Hf O O O Hf Hf O O Hf O Hf O O Hf O Hf O Hf O O O Hf O Hf Hf O O O O O Hf Hf O Hf Hf Hf Hf O O O O O O Hf O O O O Hf O O Li Li O O O O O Ti O O Li O O O Ti Ti Li Ti", "tags": "011110111000001011111011111000010110111000100010011000110110111011010101211221211111222112112222112221111222212121111222221121121111112211222222111111111111111111", "positions_angstrom": [[4.499, 5.243, 7.946], [2.042, 2.674, 9.575], [4.997, 3.638, 11.754], [7.211, 7.432, 9.811], [5.46, 9.06, 10.774], [5.368, 9.921, 7.775], [5.162, 4.699, 12.972], [0.423, 9.626, 11.8], [0.681, 7.112, 11.926], [0.792, 3.009, 8.596], [7.914, 2.068, 6.322], [8.447, 5.785, 8.455], [2.76, 0.124, 5.582], [0.438, 2.083, 5.811], [8.61, 6.649, 9.809], [2.792, 8.955, 5.168], [8.995, 3.485, 12.14], [9.754, 7.818, 9.899], [9.016, 5.04, 12.637], [8.818, 5.806, 11.2], [4.354, 0.511, 11.656], [0.823, 3.657, 5.427], [5.908, 7.549, 10.691], [6.022, 2.434, 12.04], [9.158, 0.18, 13.495], [7.332, 9.296, 14.42], [10.196, 2.993, 11.193], [3.788, 9.513, 7.969], [1.086, 4.467, 7.877], [6.609, 2.054, 5.317], [2.963, 7.455, 5.999], [10.113, 5.365, 13.766], [4.731, 3.863, 5.692], [1.531, 3.422, 15.019], [4.332, 5.36, 9.518], [4.02, 1.155, 5.163], [2.335, 3.741, 10.773], [7.635, 5.174, 13.516], [4.661, 6.845, 9.99], [8.201, 5.135, 6.998], [9.337, 1.757, 5.569], [6.716, 5.608, 6.429], [0.069, 1.52, 11.643], [8.079, 3.522, 7.026], [2.84, 0.066, 7.201], [6.01, 0.874, 8.191], [5.34, 4.345, 10.326], [5.057, 2.26, 5.849], [9.622, 5.495, 6.228], [0.143, 0.393, 12.769], [5.901, 0.944, 11.368], [3.342, 8.028, 7.476], [1.396, 0.926, 5.121], [5.08, 5.308, 6.416], [3.927, 9.57, 11.021], [6.21, 5.895, 13.307], [7.493, 1.018, 7.512], [6.12, 1.111, 9.771], [3.463, 3.163, 11.759], [1.676, 6.366, 6.016], [2.845, 5.094, 10.065], [7.947, 9.619, 12.99], [9.976, 3.035, 9.576], [4.261, 6.503, 5.618], [3.317, 9.659, 9.53], [5.786, 6.436, 14.74], [0.707, 5.04, 6.365], [10.154, 8.238, 11.438], [0.707, 1.94, 7.393], [0.939, 3.994, 11.529], [5.08, 1.998, 7.462], [7.076, 0.063, 12.023], [9.069, 4.714, 21.34], [5.603, 10.285, 19.151], [5.546, 4.909, 19.257], [3.818, 2.127, 22.445], [7.318, 2.128, 22.447], [1.981, 10.374, 19.21], [5.567, 6.076, 22.82], [9.089, 8.685, 17.64], [3.274, 8.3, 17.997], [5.708, 7.479, 18.878], [7.616, 7.517, 17.033], [3.921, 6.58, 18.816], [0.314, 8.85, 21.064], [9.07, 3.272, 22.869], [3.817, 8.85, 21.061], [9.199, 1.999, 18.711], [1.007, 0.774, 14.043], [3.822, 6.128, 20.862], [3.461, 1.496, 14.784], [10.182, 4.909, 16.855], [7.312, 8.848, 21.062], [9.062, 9.962, 21.347], [7.316, 6.13, 20.862], [9.063, 0.828, 22.82], [1.085, 2.095, 17.214], [0.19, 6.038, 18.648], [5.565, 9.966, 21.35], [7.322, 3.6, 21.054], [2.067, 3.269, 22.863], [0.336, 0.776, 18.408], [4.21, 5.487, 17.157], [3.752, 10.458, 18.189], [7.185, 4.861, 17.177], [0.318, 6.13, 20.86], [5.57, 4.716, 21.338], [5.566, 0.831, 22.826], [0.314, 7.373, 22.45], [9.07, 10.025, 19.208], [3.816, 7.374, 22.45], [0.412, 7.729, 17.425], [9.062, 8.518, 22.874], [4.899, 10.185, 16.457], [8.747, 3.5, 17.444], [2.059, 5.486, 19.13], [7.282, 6.289, 18.733], [0.316, 2.126, 22.444], [2.066, 6.074, 22.816], [3.82, 3.598, 21.052], [2.066, 0.827, 22.817], [0.314, 0.879, 20.86], [2.674, 5.886, 13.493], [7.387, 0.811, 18.816], [7.312, 7.374, 22.451], [8.842, 2.46, 15.742], [8.297, 0.569, 15.478], [2.066, 9.961, 21.345], [3.834, 5.76, 15.149], [5.313, 3.758, 17.552], [4.232, 1.946, 17.583], [1.923, 6.07, 16.006], [9.996, 10.329, 16.699], [2.241, 10.355, 16.563], [3.824, 0.879, 20.863], [2.066, 8.517, 22.873], [2.036, 8.356, 16.223], [5.128, 3.565, 15.589], [7.313, 0.88, 20.863], [0.318, 3.599, 21.05], [5.563, 8.521, 22.879], [2.07, 4.713, 21.338], [9.066, 6.076, 22.818], [5.568, 3.274, 22.865], [5.39, 8.746, 15.001], [7.34, 6.197, 15.796], [1.164, 8.337, 14.408], [9.065, 4.786, 19.166], [6.866, 2.445, 17.836], [9.07, 7.304, 19.122], [6.536, 1.348, 14.894], [2.045, 7.532, 13.063], [8.709, 8.415, 12.226], [3.16, 8.65, 12.073], [6.086, 8.863, 17.564], [6.187, 7.016, 12.186], [3.688, 7.76, 15.211], [7.524, 10.183, 17.138], [1.792, 1.539, 15.516], [4.922, 1.424, 15.771], [6.713, 3.166, 14.432], [0.708, 4.941, 15.243]]}, "structure_after_r2SCAN": {"cell_angstrom": [10.5, 10.5, 28.0], "elements": "O O Si O O O O O O Si Si O Si Si Si O O O Si O O O Si O O O Si Si O O Si O O O Si O Si O O Si O O O O O Si O Si O Si Si O O Si Si Si O O O O O Si O O O O Si Si O O O O Hf O O Hf Hf O O Hf O O O Hf O O O O O O O O O Hf O O O Hf Hf O O Hf O Hf O O Hf O Hf O Hf O O O Hf O Hf Hf O O O O O Hf Hf O Hf Hf Hf Hf O O O O O O Hf O O O O Hf O O Li Li O O O O O Ti O O Li O O O Ti Ti Li Ti", "tags": "011110111000001011111011111000010110111000100010011000110110111011010101211221211111222112112222112221111222212121111222221121121111112211222222111111111111111111", "positions_angstrom": [[4.499, 5.243, 7.946], [2.051, 2.701, 9.569], [5.002, 3.664, 11.734], [7.274, 7.529, 9.755], [5.488, 9.102, 10.729], [5.368, 9.921, 7.775], [5.176, 4.754, 12.924], [0.481, 9.662, 11.75], [0.719, 7.141, 11.896], [0.792, 3.009, 8.596], [7.914, 2.068, 6.322], [8.447, 5.785, 8.455], [2.76, 0.124, 5.582], [0.438, 2.083, 5.811], [8.646, 6.696, 9.774], [2.792, 8.955, 5.168], [8.977, 3.536, 12.104], [9.821, 7.832, 9.853], [9.013, 5.088, 12.604], [8.82, 5.856, 11.17], [4.383, 0.529, 11.661], [0.823, 3.657, 5.427], [5.96, 7.601, 10.626], [6.032, 2.467, 12.031], [9.197, 0.198, 13.456], [7.35, 9.322, 14.365], [10.183, 3.028, 11.172], [3.788, 9.513, 7.969], [1.086, 4.467, 7.877], [6.609, 2.054, 5.317], [2.963, 7.455, 5.999], [10.117, 5.405, 13.719], [4.731, 3.863, 5.692], [1.536, 3.464, 14.98], [4.349, 5.384, 9.514], [4.02, 1.155, 5.163], [2.34, 3.773, 10.769], [7.639, 5.234, 13.491], [4.725, 6.874, 9.928], [8.201, 5.135, 6.998], [9.337, 1.757, 5.569], [6.716, 5.608, 6.429], [0.034, 1.545, 11.596], [8.079, 3.522, 7.026], [2.84, 0.066, 7.201], [6.01, 0.874, 8.191], [5.352, 4.358, 10.306], [5.057, 2.26, 5.849], [9.622, 5.495, 6.228], [0.173, 0.424, 12.72], [5.923, 0.974, 11.36], [3.342, 8.028, 7.476], [1.396, 0.926, 5.121], [5.08, 5.308, 6.416], [3.956, 9.594, 11.011], [6.218, 5.953, 13.254], [7.493, 1.018, 7.512], [6.118, 1.147, 9.761], [3.469, 3.188, 11.75], [1.676, 6.366, 6.016], [2.864, 5.132, 10.075], [7.984, 9.647, 12.946], [9.969, 3.06, 9.554], [4.261, 6.503, 5.618], [3.323, 9.681, 9.527], [5.767, 6.519, 14.67], [0.707, 5.04, 6.365], [10.21, 8.271, 11.392], [0.707, 1.94, 7.393], [0.935, 4.014, 11.509], [5.08, 1.998, 7.462], [7.125, 0.106, 11.98], [9.029, 4.802, 21.267], [5.566, 10.36, 19.074], [5.503, 4.982, 19.175], [3.778, 2.216, 22.372], [7.278, 2.216, 22.374], [1.947, 10.432, 19.128], [5.527, 6.165, 22.747], [9.067, 8.748, 17.58], [3.244, 8.35, 17.906], [5.669, 7.548, 18.804], [7.587, 7.591, 16.969], [3.888, 6.638, 18.742], [0.274, 8.939, 20.991], [9.03, 3.36, 22.796], [3.777, 8.938, 20.988], [9.15, 2.078, 18.637], [1.05, 0.835, 13.97], [3.782, 6.216, 20.789], [3.482, 1.563, 14.724], [10.168, 4.949, 16.814], [7.272, 8.937, 20.989], [9.022, 10.051, 21.274], [7.276, 6.218, 20.789], [9.023, 0.916, 22.746], [1.123, 2.127, 17.183], [0.151, 6.107, 18.58], [5.525, 10.054, 21.277], [7.282, 3.688, 20.98], [2.027, 3.358, 22.79], [0.296, 0.866, 18.381], [4.152, 5.541, 17.076], [3.724, 10.514, 18.112], [7.144, 4.939, 17.097], [0.278, 6.219, 20.787], [5.53, 4.804, 21.265], [5.526, 0.92, 22.753], [0.274, 7.461, 22.377], [9.04, 10.1, 19.141], [3.776, 7.462, 22.377], [0.381, 7.775, 17.347], [9.022, 8.606, 22.801], [4.884, 10.215, 16.388], [8.688, 3.577, 17.385], [2.018, 5.559, 19.055], [7.242, 6.363, 18.661], [0.276, 2.215, 22.371], [2.026, 6.162, 22.743], [3.78, 3.686, 20.979], [2.026, 0.916, 22.744], [0.274, 0.968, 20.788], [2.696, 5.899, 13.404], [7.353, 0.88, 18.744], [7.272, 7.462, 22.378], [8.829, 2.526, 15.684], [8.33, 0.625, 15.424], [2.026, 10.05, 21.272], [3.823, 5.798, 15.067], [5.267, 3.823, 17.465], [4.213, 1.989, 17.494], [1.901, 6.116, 15.907], [9.998, 10.402, 16.642], [2.247, 10.394, 16.447], [3.784, 0.968, 20.79], [2.026, 8.605, 22.8], [2.005, 8.404, 16.142], [5.14, 3.636, 15.509], [7.273, 0.968, 20.79], [0.278, 3.688, 20.977], [5.523, 8.609, 22.806], [2.03, 4.802, 21.265], [9.026, 6.164, 22.745], [5.528, 3.362, 22.792], [5.386, 8.761, 14.939], [7.321, 6.278, 15.727], [1.11, 8.379, 14.347], [9.014, 4.865, 19.094], [6.82, 2.516, 17.78], [9.035, 7.383, 19.059], [6.554, 1.39, 14.834], [2.076, 7.563, 13.054], [8.759, 8.462, 12.164], [3.213, 8.66, 12.058], [6.061, 8.937, 17.499], [6.239, 7.051, 12.114], [3.64, 7.804, 15.09], [7.515, 10.258, 17.068], [1.82, 1.58, 15.472], [4.945, 1.449, 15.705], [6.716, 3.207, 14.37], [0.688, 4.964, 15.211]]}, "run_times": ["melt and quench of 2 cells with the learned potential PET-MAD, 64 runs (162 atoms): 2,114 to 5,623 s each on 4 vCPUs (AMD EPYC, Intel Xeon).", "r²SCAN relaxation, 128 runs (162 atoms): 72 to 1,006 s each on 16 vCPUs (AMD EPYC, Intel Xeon).", "HSE06 single point, 4 runs (162 atoms): 407 to 1,090 s each on 16 vCPUs (AMD EPYC, Intel Xeon)."]}